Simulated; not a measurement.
{"formula": "Bi2Se3", "space_group": "C2/m", "property": "surface energy and band edges", "of": {"face": "(4 0 -1)", "termination": "Se, with Bi at 0.75 Å, Se at 1.71 Å, Bi at 2.30 Å and Se at 3.09 Å beneath it as cut"}, "method": {"name": "r²SCAN+rVV10 on a slab, with HSE06 for the band edges that are marked so", "program": "dft", "known_error": "In our tests on ten faces, ionisation energies were on average 0.4 eV off in HSE06 and 0.8 in r²SCAN, and up to 1.1 and 1.7 too low (MgO), and seven faces' affinities 0.3 and 0.4 eV off on average, and up to 0.9 and 1.2; the surface energy is untested."}, "notes": ["Layers, chains or molecules can stay where the learned potential left them, with forces under the limit, so the outer atoms' moves are unsure.", "The cut isn't flat, but goes round some atoms.", "The cut breaks no bond between nearest neighbours.", "The slab is bare and stoichiometric. A learned potential (PET-OMat) chose its cut and starting positions, from which r²SCAN+rVV10 relaxed it, with its middle held. A reconstruction may have been missed.", "The remaining notes are on the crystal's structure and ground state.", "The ground state's two gaps alone don't show whether spin–orbit coupling has inverted the bands.", "Without spin–orbit coupling, the gap in r²SCAN+rVV10 of a compound of Pb, Bi or Po can be far wider than the real one, as it is in PbTe and Bi₂Te₃.", "With spin–orbit coupling a gap in r²SCAN+rVV10 is usually too narrow, unless the bands are inverted, so it needn't be nearer the real one than the gap without."], "caution": "Some of these results are doubtful; see the notes after them.", "structure": {"cell": {"a": 14.923, "b": 4.044, "c": 9.557, "beta": 93.8}, "sites": [["Bi", "4i", 0.0217, 0, 0.2916], ["Bi", "4i", 0.2331, 0, 0.6989], ["Se", "4i", 0.1705, 0, 0.1391], ["Se", "4i", 0.3597, 0, 0.5049], ["Se", "4i", 0.4323, 0, 0.1439]], "relaxed_in": "r²SCAN+rVV10", "starting_structure": "a calculated one from the Materials Cloud three-dimensional crystals database, as copied in the data set Massive Atomic Diversity", "slab": {"atoms": 60, "thickness_A": 21.3, "surface_cell": {"a": 4.04, "b": 20.16, "gamma": 84.2}}}, "values": {"surface_energy_J_per_m2": 0.3, "ionisation_energy_eV": 5.19, "electron_affinity_eV": 4.59, "ionisation_energy_hse06_eV": 5.34, "electron_affinity_hse06_eV": 4.49, "gap_at_face_eV": 0.6, "tensile_surface_stress_averaged_over_directions_N_per_m": 0.2, "outer_atoms_move_out_from_slab_middle_A": {"Se": -0.48}}, "ground_state": {"method": "r²SCAN+rVV10", "program": "dft", "energy_above_hull_meV_per_atom": 62, "magnetic_order": "none"}, "notes_on_the_results": {"notes": ["The values leave out spin–orbit coupling, which takes the crystal's gap from 0.60 to 0.37 eV, and can move both band edges. If it inverts the bands, the real face may have states that cross the gap.", "The remaining notes are on the crystal's structure and ground state.", "The crystal lies 62 meV per atom above another structure of this formula, a measured one (COD 9011965) in space group R-3m."]}, "run_times": {"this_property": ["The learned potential PET-OMat, first guess at the structure, which DFT may not use (10 atoms): 10 s on 4 vCPUs (AMD EPYC).", "The learned potential PET-OMat, screening and relaxations of candidate slabs, 3 runs (at most 128 atoms): from 2.0 min (1 face) to 7.5 min (16 faces) on 16 vCPUs (AMD EPYC), summing to 12 min.", "r²SCAN+rVV10 relaxation in a fixed cell, 6 runs (cell with vacuum): from 23 s (30 atoms, 18 k-points, 2 steps) to 5.5 min (60 atoms, 12 k-points, 9 steps) on 16 vCPUs (AMD EPYC), summing to 9.9 min.", "r²SCAN+rVV10 single point, 9 runs: from 9 s (20 atoms, 12 k-points, cell with vacuum) to 74 s (60 atoms, 14 k-points, cell with vacuum) on 16 vCPUs (AMD EPYC), summing to 3.8 min.", "r²SCAN+rVV10 single point, 3 runs: from 20 s (10 atoms, 105 k-points) to 28 s (20 atoms, 8 k-points, cell with vacuum) on 4 vCPUs (AMD EPYC), summing to 71 s.", "r²SCAN+rVV10 single point with band energies, 3 runs (cell with vacuum): from 36 s (30 atoms, 21 k-points, bands at 21 k-points) to 2.2 min (60 atoms, 14 k-points, bands at 14 k-points) on 16 vCPUs (AMD EPYC), summing to 3.5 min.", "r²SCAN+rVV10 single point with band energies, 2 runs (10 atoms, bands at 1 k-point): 11 s (60 k-points) and 13 s (81 k-points) on 4 vCPUs (AMD EPYC).", "HSE06 single point with band energies (10 atoms, 60 k-points, bands at 6 k-points): 41 s on 16 vCPUs (AMD EPYC).", "HSE06 single point, 2 runs (20 atoms, cell with vacuum): 6.7 min (12 k-points) and 7.7 min (8 k-points) on 16 vCPUs (AMD EPYC).", "HSE06 single point (40 atoms, 4 k-points, cell with vacuum): 21 min on 32 vCPUs (AMD EPYC).", "Together these used 23 vCPU-hours.", "These runs were for 3 cuts of its faces together."]}}